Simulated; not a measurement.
{"formula": "Ba5Pt2Au2", "space_group": "Cmce", "property": "relaxed structure and formation energy", "method": {"name": "r²SCAN", "program": "our DFT code", "known_error": "On alloys and other crystals with few anions or none in our tests, it missed measured formation enthalpies by 0.05 eV per atom and volumes by 1.5% on average. Its competing phases and elements may have used any of our builds. Put on one zero, their energies agreed within 0.13 meV per atom in nine of ten, but about one magnetic run in fifty ended in another state."}, "notes": ["A learned potential took the relaxation's first steps, and DFT finished it. No distortion of lower symmetry was looked for, except any that an order of spins or orbitals brings, so the crystal may be unstable against one.", "The values with spin–orbit coupling rest on a further run, with no atom moved. All the others leave it out. In our tests on six compounds, our DFT code and VASP differed by 0.01 eV per atom on average in the coupling's effect on the formation energy.", "The hull is built from a list of measured and predicted phases of these elements, in the same method. Most of those were relaxed by a learned potential and then loosely by DFT, which in a few left the potential's cell as it was.", "In our tests the cohesive energies of 22 transition metals missed by 0.4 eV per atom on average, and a compound carries its elements' errors in proportion.", "The states at the Fermi level are averaged over about 0.1 eV.", "A label such as Ba1 counts that element's sites, in the structure's order.", "The formation energy is relative to bcc Ba, fcc Pt and fcc Au.", "Our list of phases has no other structure of this formula, so none was compared."], "structure": {"cell": {"a": 16.552, "b": 8.58, "c": 8.549}, "sites": [["Ba", "4a", 0, 0, 0], ["Ba", "16g", 0.132, 0.1671, 0.3363], ["Pt", "8f", 0, 0.1249, 0.6235], ["Au", "8d", 0.2018, 0, 0]], "relaxed_in": "r²SCAN", "before_relaxation": {"source": "a calculated one from the Alexandria database", "space_group": "Cmce", "cell": {"a": 16.773, "b": 8.68, "c": 8.634}, "sites": [["Ba", "4a", 0, 0, 0], ["Ba", "16g", 0.1316, 0.1679, 0.3361], ["Pt", "8f", 0, 0.124, 0.6236], ["Au", "8d", 0.2019, 0, 0]]}}, "values": {"formation_energy_eV_per_atom": -0.776, "energy_above_hull_meV_per_atom": 14, "cohesive_energy_eV_per_atom": 3.93, "band_gap_eV": 0.0, "states_at_fermi_level_per_eV_per_atom": 0.46, "unenhanced_sommerfeld_coefficient_mJ_per_K2_per_mol_of_atoms": 1.09, "density_g_per_cm3": 8.05, "volume_Å3_per_atom": 33.72, "magnetic_order": "none", "formation_energy_with_spin_orbit_eV_per_atom": -0.743, "band_gap_with_spin_orbit_eV": 0.0, "states_at_fermi_level_with_spin_orbit_per_eV_per_atom": 0.5, "dimensions_of_bonding": 3, "is_polar": false, "nearest_neighbours_Å": {"Pt–Pt": 3.01, "Ba–Pt": 3.31, "Ba–Au": 3.34}, "neighbours": {"Ba1": "2 Au at 3.34 Å, 4 Pt at 3.39 Å and 8 Ba (4 at 3.86 and 4 at 3.88 Å)", "Ba2": "3 Pt (1 at 3.31, 1 at 3.34 and 1 at 3.36 Å), 3 Au (1 at 3.38, 1 at 3.40 and 1 at 3.41 Å) and 4 Ba at 3.86 to 4.18 Å", "Pt": "1 Pt at 3.01 Å and 8 Ba at 3.31 to 3.39 Å", "Au": "7 Ba at 3.34 to 3.41 Å"}, "lowest_mixture_of_other_formulas": [{"formula": "BaAu", "space_group": "Pnma", "share_of_atoms": 0.444, "formation_energy_eV_per_atom": -0.789, "structure_is_from": "the Materials Project"}, {"formula": "Ba2Pt", "space_group": "R-3m", "share_of_atoms": 0.333, "formation_energy_eV_per_atom": -0.723, "structure_is_from": "Alexandria"}, {"formula": "BaPt", "space_group": "P6_3/mmc", "share_of_atoms": 0.222, "formation_energy_eV_per_atom": -0.893, "structure_is_from": "the Materials Project"}], "energy_above_that_mixture_meV_per_atom": 14}, "notes_on_the_results": {"notes": ["The relaxed crystal is itself among the listed phases, one from Alexandria.", "No lower state came from starting with parallel spins."]}, "run_times": {"relaxation_and_ground_state": ["The learned potential PET-MAD, first guess at the structure, which DFT may not use (18 atoms): 11 s on 4 vCPUs (Intel Xeon).", "Our DFT code, r²SCAN single point, 2 runs (18 atoms): 24 s (72 k-points, light settings) and 32 s (16 k-points, spin-polarised) on 4 vCPUs (AMD EPYC).", "Our DFT code, r²SCAN single point, 3 runs (18 atoms): from 10 s (72 k-points, spin-polarised, light settings) to 20 s (144 k-points) on 16 vCPUs (AMD EPYC), summing to 45 s.", "Our DFT code, r²SCAN relaxation (18 atoms, 72 k-points, 6 steps): 30 s on 16 vCPUs (Intel Xeon).", "Our DFT code, r²SCAN single point with band energies (18 atoms, 90 k-points, bands at 85 k-points): 31 s on 16 vCPUs (AMD EPYC).", "Our DFT code, r²SCAN single point with density of states (18 atoms, 36 k-points, 288-point k-mesh for the density of states): 14 s on 16 vCPUs (AMD EPYC).", "Our DFT code, r²SCAN+SOC single point with density of states (18 atoms, 36 k-points, 288-point k-mesh for the density of states): 55 s on 16 vCPUs (AMD EPYC).", "Together these used 51 vCPU-minutes."]}}